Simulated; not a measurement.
{"formula": "Zr2C", "space_group": "Fd-3m", "property": "surface energy and work function", "of": {"face": "(1 1 0)", "terminations": ["Zr, with C at 0.09 Å beneath it as cut", "Zr2C, with Zr at 1.58 Å beneath it as cut"]}, "method": {"name": "r²SCAN on a slab", "program": "dft", "known_error": "In our r²SCAN tests, work functions were 0.2 eV too low on average and up to 0.7 (37 faces of 16 crystals), and five elements' mean surface energies within 21% of measurement; compounds' are untested."}, "notes": ["The surface stress is rough: in our test on one face of a metal, it went from 0.8 to 1.9 N/m with the mesh and the thickness.", "The cut breaks 38.2 Zr–Zr (3.15 to 3.51 Å) and 12.7 Zr–C (2.29 Å) bonds per nm², for the two new faces together.", "The slab's two sides differ, so its energy and stress are their means, and any pair of numbers is in the order of the terminations.", "The slab is bare and stoichiometric. A learned potential (PET-OMat) chose its cut and starting positions, from which r²SCAN relaxed it, with its middle held. A reconstruction may have been missed, and no other thickness was tried."], "values": {"mean_surface_energy_J_per_m2": 2.62, "work_function_eV": [2.82, 3.19], "mean_tensile_surface_stress_averaged_over_directions_N_per_m": 1.5, "outer_atoms_move_out_from_slab_middle_A": [{"Zr": -0.08}, {"Zr": -0.07, "C": -0.22}]}, "structure": {"origin_choice": 2, "cell": {"a": 9.428}, "sites": [["Zr", "32e", 0.2432, 0.2432, 0.2432], ["C", "16c", 0, 0, 0]], "relaxed_in": "r²SCAN", "starting_structure": "a calculated one from the Open Quantum Materials Database", "slab": {"atoms": 48, "thickness_A": 13.3, "surface_cell": {"a": 6.67, "b": 9.43, "gamma": 90.0}}}, "ground_state": {"method": "r²SCAN", "program": "dft", "energy_above_hull_meV_per_atom": 0, "magnetic_order": "none"}, "notes_on_the_results": {"notes": ["Another cut of this face gives 2.5 J/m²."]}, "run_times": {"this_property": ["The learned potential PET-OMat, first guess at the structure, which DFT may not use (12 atoms): 9 s on 4 vCPUs (AMD EPYC).", "The learned potential PET-OMat, screening and relaxations of candidate slabs, 3 runs (at most 112 atoms): from 49 s (1 face) to 4.2 min (8 faces) on 16 vCPUs, summing to 5.8 min.", "r²SCAN relaxation in a fixed cell, 5 runs (cell with vacuum): from 23 s (24 atoms, 36 k-points, 5 steps) to 71 s (48 atoms, 24 k-points, 5 steps) on 16 vCPUs (AMD EPYC), summing to 4.2 min.", "r²SCAN single point, 6 runs: from 19 s (24 atoms, 81 k-points, cell with vacuum) to 96 s (24 atoms, 540 k-points) on 16 vCPUs (AMD EPYC), summing to 5.7 min.", "r²SCAN single point, 3 runs (12 atoms): from 51 s (1,134 k-points) to 82 s (1,080 k-points) on 4 vCPUs (AMD EPYC), summing to 3.2 min.", "Together these used 4.4 vCPU-hours.", "These runs were for 5 cuts of its faces together."]}}